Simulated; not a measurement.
{"formula": "Ni3Te2", "space_group": "C2/m", "property": "Bader charges", "method": {"name": "r²SCAN+rVV10, with Bader's analysis of the density", "program": "our DFT code", "known_error": "In our tests on over 100 crystals, our DFT code's and VASP's mean charges of an element differed by 0.01 e in the median, and by about 0.3 e at most, in perchlorates, where our DFT code's match a calculation with all the electrons."}, "notes": ["Sites are numbered by element in the order of the structure's list, and are given only where an element's atoms differ by 0.05 e or more.", "A Bader charge is not an oxidation state: in a salt it's usually smaller, and in an alloy it also counts how the atoms share the space.", "Our own script averages the atoms' charges, and gives any maximum of the density on a bond between two like atoms of a non-metal or metalloid to those atoms.", "Electrons between the atoms, as in an electride, count as an atom's unless the density has a maximum there.", "The values leave out spin–orbit coupling."], "caution": "The crystal's structure or ground state is in some doubt; see the notes after the results.", "structure": {"cell": {"a": 6.793, "b": 3.979, "c": 7.008, "beta": 108.18}, "sites": [["Ni", "2a", 0, 0, 0], ["Ni", "4i", 0.3762, 0, 0.1234], ["Te", "4i", 0.2395, 0, 0.726]], "relaxed_in": "r²SCAN+rVV10", "starting_structure": "a calculated one from the Alexandria database"}, "values": {"mean_charges_e": {"Ni": 0.0, "Te": -0.01}, "charges_of_unlike_sites_e": {"Ni1": 0.07, "Ni2": -0.03}, "mean_basin_volumes_Å3": {"Ni": 11.7, "Te": 27.5}}, "ground_state": {"method": "r²SCAN+rVV10", "program": "our DFT code", "energy_above_hull_meV_per_atom": 26, "magnetic_order": "none"}, "notes_on_the_results": {"notes": ["The remaining notes are on the crystal's structure and ground state.", "The crystal's relaxation began in space group P-3m1 with 5 atoms in the primitive cell, and didn't keep that symmetry.", "The crystal lies 26 meV per atom above another structure of this formula, one built by analogy with a form of Ni₃Se₂, in space group R32.", "Another structure of this formula, a measured one (COD 1533591) in space group P2_1/m, lies 17 meV per atom below the crystal."]}, "run_times": {"this_property": ["Our DFT code, r²SCAN+rVV10 single point with Bader charges (10 atoms, 768 k-points): 54 s on 16 vCPUs (Intel Xeon)."]}}